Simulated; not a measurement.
{"material": "amorphous SiO₂/largely crystalline HfO₂ with an oxide layer of 50% Ge and 50% In", "family": "dipole layers between amorphous silica and largely crystalline hafnia", "design": {"dopant": "In", "codopant": "Ge", "share": 50}, "added_cations_1e14_per_cm2": {"Ge": 3.63, "In": 3.63}, "method": "Learned potentials made this structure. NEP89 quenched the two films, and PET-MAD relaxed them, and then, with every mass set to 25 u, melted the middle of the stack at 5000 K, held it at 3200 K for 4.5 ps, cooled it to 1400 K in 9 ps and then to 100 K, and relaxed it. r²SCAN at 500 eV (PAW, Γ point, dipole correction) then relaxed it for up to 12 steps, towards 0.12 eV/Å. Atoms tagged 0 stayed where the potentials put them, and those tagged 2 moved as one body. The undoped stacks' and crystalline oxides' values were calculated beforehand in the DFT code, with the same PAW files. A threshold shift is the vacuum step of a blank, which is the same stack with a layer of HfO₂, less this stack's.", "check_against_measurements": "This method missed its check: for six elements, differences between mean shifts were 0.32 V off, where 0.25 was allowed and predicting no change gives 0.44. That supports a large change's direction, and not its size. The other quantities are unchecked. No measured shift was compared for Ge. No measured shift was compared for In.", "limits": "There is no silicon channel, gate metal or fixed charge, and the layer was put at the interface by hand. The potentials have no explicit long-range electrostatics. PET-MAD's energies favour large dipoles more than r²SCAN's do, so it probably exaggerates differences between layers. The slab's free faces can set its gap. The melt's height is fixed by an assumed volume for each oxide, which the added thickness mostly repeats.", "note": "This is one small glass. Its step scatters from glass to glass by 0.6 to 1.2 V, depending on the layer, so only the mean of many is a prediction. A state's shares are as the DFT code divides it among the atoms, and another division would give other shares.", "zero_of_the_shifts": "The blank only adds HfO₂ to HfO₂, which should shift nothing, yet its vacuum step lies 0.26 ± 0.05 V from that of the stack with no layer, for an unknown cause. So the zero of these shifts is unsure by about that much, and those from the blank were mostly more negative than the measured ones. This layer's mean shift is negative from the blank and positive from the stack with no layer, so the calculation doesn't show which way it moves a threshold.", "threshold_shift_of_all_cells_V": {"mean": -0.031, "standard_error": 0.067, "cells": 126, "mean_from_the_stack_with_no_layer": 0.234}, "r2SCAN": {"vacuum_step_hafnia_less_silica_eV": -2.049, "slab_gap_eV": 2.896, "highest_filled_state_shares": {"Si": 0.01, "O": 0.96, "Hf": 0.03, "In": 0.0, "Ge": 0.0}, "lowest_empty_state_shares": {"Si": 0.01, "O": 0.56, "Hf": 0.13, "In": 0.22, "Ge": 0.08}, "threshold_shift_V": 0.074, "largest_force_left_eV_per_angstrom": 0.05, "dopants": {"Ge": {"effective_coordination_number": 3.94, "oxygen_bond_angstrom": 1.753, "share_of_its_oxygens_on_Si": 0.19, "share_of_its_oxygens_on_Hf": 0.56}, "In": {"effective_coordination_number": 4.86, "oxygen_bond_angstrom": 2.121, "share_of_its_oxygens_on_Si": 0.16, "share_of_its_oxygens_on_Hf": 0.68}}, "Si_O_Si_bridges": 43, "oxygens_on_one_Si": 10, "O_O_bonds": 0}, "structure_from_the_learned_potentials": {"cell_angstrom": [10.5, 10.5, 29.0], "elements": "Si Si O O O Si O Si Si O O Si O O Si O O O O O O Si O O Si Si Si Si O O O Si O O O O Si O Si O O O O O Si O O O Si O O Si O Si O O Si O O O Si O Si O O O O O Si O Si O O O O Hf O Hf O Hf O O Hf O Hf Hf O O Hf O O O Hf O Hf O Hf O O O Hf O Hf O Hf Hf O Hf O O O O O O O O O O O O Hf O O O O Hf Hf O O Hf O O O Hf Hf Hf O Hf O O Hf O O O In Ge O O O O Ge Ge O O Ge O O O O In O In In O O O", "tags": "0110110001000111101101101011110110011101111111001001001110100000110001002121111122221222211212122111112211122121112121212212121212222122211122111111111111111111111111", "positions_angstrom": [[5.265, 9.789, 6.171], [7.645, 5.687, 9.252], [1.286, 5.762, 13.872], [4.364, 3.748, 6.575], [8.66, 5.015, 10.349], [1.331, 4.71, 12.648], [2.082, 4.79, 7.226], [4.171, 7.804, 8.184], [0.012, 1.104, 6.898], [4.448, 9.889, 11.407], [4.382, 6.175, 7.903], [0.307, 8.926, 5.906], [2.952, 1.602, 7.381], [1.598, 9.009, 17.595], [8.948, 9.109, 11.129], [8.428, 2.399, 12.582], [6.957, 5.894, 12.998], [5.263, 8.869, 7.548], [10.219, 2.798, 10.876], [8.274, 0.099, 11.052], [6.665, 4.502, 8.696], [4.122, 8.298, 11.327], [1.824, 2.94, 9.112], [0.81, 10.486, 6.009], [0.452, 1.854, 20.187], [8.231, 9.89, 6.143], [0.75, 10.082, 12.862], [6.831, 7.035, 11.829], [5.368, 7.641, 12.109], [2.136, 0.115, 12.29], [0.596, 0.721, 8.396], [7.516, 1.412, 11.649], [0.431, 3.476, 13.257], [3.448, 6.298, 5.535], [4.139, 8.991, 5.245], [7.989, 8.149, 12.012], [3.308, 0.499, 11.298], [7.017, 2.333, 10.417], [2.056, 1.378, 8.714], [2.803, 7.841, 12.103], [9.224, 8.369, 9.716], [9.271, 1.987, 20.476], [6.784, 6.629, 10.255], [5.091, 3.371, 13.388], [10.124, 4.338, 10.306], [3.8, 1.962, 11.647], [1.498, 8.148, 5.115], [10.365, 4.466, 8.702], [10.034, 2.382, 12.466], [6.758, 9.815, 5.484], [2.825, 8.132, 7.326], [6.008, 3.32, 9.626], [8.307, 6.558, 7.995], [2.994, 7.885, 5.718], [4.03, 7.941, 9.757], [2.79, 0.463, 9.772], [4.197, 3.466, 12.026], [8.932, 0.849, 6.534], [10.395, 9.203, 11.82], [9.318, 9.075, 5.217], [3.603, 5.219, 6.796], [0.397, 2.699, 6.787], [4.455, 2.186, 7.182], [5.073, 0.924, 6.345], [5.026, 4.021, 10.735], [0.632, 5.192, 11.257], [5.297, 2.321, 8.581], [10.45, 8.149, 7.324], [1.056, 3.74, 7.896], [7.71, 9.862, 15.86], [9.045, 8.014, 8.154], [8.076, 9.159, 7.576], [2.091, 5.699, 23.825], [5.224, 1.966, 19.858], [9.087, 5.699, 23.822], [7.376, 1.9, 19.942], [2.013, 1.882, 20.725], [3.645, 0.577, 19.736], [2.282, 9.612, 20.235], [3.539, 6.854, 20.067], [9.08, 2.889, 23.881], [2.086, 0.448, 23.831], [0.338, 1.74, 23.459], [0.342, 0.487, 21.876], [7.788, 7.451, 16.513], [9.093, 9.578, 22.362], [9.092, 0.45, 23.833], [0.337, 3.213, 22.073], [3.839, 6.989, 23.458], [3.841, 7.159, 18.145], [0.251, 5.995, 17.843], [5.588, 8.139, 23.885], [7.253, 5.451, 19.744], [5.584, 0.448, 23.818], [0.452, 9.148, 19.356], [7.346, 0.481, 21.875], [2.09, 4.326, 22.354], [9.129, 4.922, 20.291], [1.88, 7.068, 15.936], [2.686, 4.925, 19.783], [6.963, 8.668, 19.512], [5.499, 4.527, 20.256], [9.084, 4.324, 22.356], [7.325, 5.735, 21.875], [0.54, 5.34, 19.582], [3.568, 1.682, 16.577], [9.552, 7.049, 15.651], [5.582, 4.328, 22.358], [2.091, 2.891, 23.882], [1.073, 9.203, 14.171], [2.089, 8.141, 23.883], [0.494, 3.256, 19.14], [0.404, 0.66, 19.013], [7.931, 6.784, 18.463], [7.343, 8.459, 22.073], [7.467, 0.328, 18.713], [5.584, 5.696, 23.836], [9.045, 9.05, 20.201], [3.827, 0.479, 21.87], [9.138, 1.657, 17.01], [5.59, 9.57, 22.354], [5.581, 2.889, 23.882], [6.412, 8.594, 17.641], [3.84, 8.455, 22.065], [5.426, 9.736, 20.26], [3.834, 1.739, 23.451], [0.533, 2.503, 17.191], [3.836, 3.203, 22.057], [5.804, 7.082, 20.062], [7.338, 6.988, 23.459], [0.342, 8.459, 22.063], [0.343, 5.736, 21.87], [7.331, 3.209, 22.063], [0.562, 5.391, 15.924], [0.342, 6.992, 23.453], [2.09, 9.577, 22.356], [3.843, 5.732, 21.874], [4.177, 3.546, 19.013], [4.793, 0.951, 15.022], [1.681, 1.263, 16.172], [7.334, 1.742, 23.454], [9.094, 8.139, 23.885], [3.762, 8.701, 15.591], [7.013, 5.54, 15.919], [2.887, 7.272, 14.027], [6.034, 6.163, 14.499], [1.775, 3.954, 16.532], [2.868, 4.33, 12.305], [10.418, 0.952, 13.096], [6.434, 7.821, 15.017], [2.94, 8.039, 16.984], [5.905, 1.956, 14.056], [6.358, 0.954, 12.692], [7.379, 3.552, 18.689], [8.459, 0.106, 17.243], [9.724, 3.934, 16.248], [2.9, 2.075, 18.481], [4.715, 3.329, 17.17], [7.134, 2.346, 15.158], [7.714, 3.59, 16.586], [1.532, 7.234, 19.899], [5.558, 9.663, 16.015], [0.275, 8.706, 15.916], [4.356, 5.893, 14.496], [9.524, 9.194, 17.563], [4.239, 0.113, 17.648]]}, "structure_after_r2SCAN": {"cell_angstrom": [10.5, 10.5, 29.0], "elements": "Si Si O O O Si O Si Si O O Si O O Si O O O O O O Si O O Si Si Si Si O O O Si O O O O Si O Si O O O O O Si O O O Si O O Si O Si O O Si O O O Si O Si O O O O O Si O Si O O O O Hf O Hf O Hf O O Hf O Hf Hf O O Hf O O O Hf O Hf O Hf O O O Hf O Hf O Hf Hf O Hf O O O O O O O O O O O O Hf O O O O Hf Hf O O Hf O O O Hf Hf Hf O Hf O O Hf O O O In Ge O O O O Ge Ge O O Ge O O O O In O In In O O O", "tags": "0110110001000111101101101011110110011101111111001001001110100000110001002121111122221222211212122111112211122121112121212212121212222122211122111111111111111111111111", "positions_angstrom": [[5.265, 9.789, 6.171], [7.635, 5.696, 9.249], [1.274, 5.925, 13.829], [4.364, 3.748, 6.575], [8.646, 5.028, 10.347], [1.303, 4.833, 12.638], [2.082, 4.79, 7.226], [4.171, 7.804, 8.184], [0.012, 1.104, 6.898], [4.499, 9.974, 11.381], [4.382, 6.175, 7.903], [0.307, 8.926, 5.906], [2.952, 1.602, 7.381], [1.58, 9.272, 17.54], [8.972, 9.191, 11.097], [8.427, 2.476, 12.58], [6.978, 6.023, 13.028], [5.263, 8.869, 7.548], [10.246, 2.863, 10.894], [8.261, 0.168, 11.048], [6.665, 4.502, 8.696], [4.163, 8.384, 11.302], [1.826, 2.94, 9.11], [0.81, 10.486, 6.009], [0.422, 2.188, 20.112], [8.231, 9.89, 6.143], [0.778, 10.21, 12.809], [6.874, 7.118, 11.814], [5.412, 7.736, 12.082], [2.179, 0.246, 12.289], [0.596, 0.721, 8.396], [7.512, 1.475, 11.663], [0.388, 3.62, 13.273], [3.448, 6.298, 5.535], [4.139, 8.991, 5.245], [8.046, 8.216, 11.997], [3.352, 0.576, 11.279], [6.978, 2.392, 10.448], [2.056, 1.378, 8.714], [2.83, 7.966, 12.068], [9.235, 8.419, 9.703], [9.24, 2.297, 20.403], [6.809, 6.671, 10.25], [5.087, 3.536, 13.312], [10.122, 4.389, 10.302], [3.84, 2.045, 11.61], [1.498, 8.148, 5.115], [10.365, 4.466, 8.702], [10.032, 2.49, 12.482], [6.758, 9.815, 5.484], [2.825, 8.132, 7.326], [5.976, 3.347, 9.618], [8.307, 6.558, 7.995], [2.994, 7.885, 5.718], [4.058, 7.976, 9.751], [2.804, 0.479, 9.772], [4.166, 3.57, 11.971], [8.932, 0.849, 6.534], [10.434, 9.354, 11.744], [9.318, 9.075, 5.217], [3.603, 5.219, 6.796], [0.397, 2.699, 6.787], [4.455, 2.186, 7.182], [5.073, 0.924, 6.345], [4.973, 4.109, 10.664], [0.604, 5.287, 11.238], [5.297, 2.321, 8.581], [10.45, 8.149, 7.324], [1.056, 3.74, 7.896], [7.681, 10.145, 15.771], [9.045, 8.014, 8.154], [8.076, 9.159, 7.576], [2.05, 6.025, 23.756], [5.186, 2.304, 19.802], [9.045, 6.025, 23.752], [7.342, 2.186, 19.896], [1.974, 2.206, 20.669], [3.616, 0.9, 19.667], [2.238, 9.951, 20.17], [3.524, 7.141, 20.003], [9.039, 3.216, 23.812], [2.044, 0.775, 23.762], [0.296, 2.067, 23.39], [0.3, 0.813, 21.806], [7.766, 7.728, 16.46], [9.052, 9.904, 22.292], [9.05, 0.776, 23.764], [0.296, 3.539, 22.004], [3.798, 7.315, 23.388], [3.828, 7.402, 18.077], [0.202, 6.33, 17.788], [5.547, 8.465, 23.815], [7.22, 5.772, 19.678], [5.543, 0.774, 23.748], [0.432, 9.472, 19.279], [7.305, 0.808, 21.806], [2.048, 4.652, 22.284], [9.089, 5.24, 20.225], [1.851, 7.3, 15.903], [2.65, 5.229, 19.716], [6.932, 8.999, 19.438], [5.427, 4.893, 20.174], [9.043, 4.65, 22.286], [7.283, 6.061, 21.806], [0.511, 5.663, 19.511], [3.529, 1.953, 16.52], [9.514, 7.343, 15.576], [5.54, 4.655, 22.288], [2.05, 3.217, 23.813], [1.09, 9.311, 14.106], [2.047, 8.467, 23.814], [0.459, 3.584, 19.082], [0.39, 0.999, 18.929], [7.906, 7.122, 18.429], [7.302, 8.785, 22.003], [7.43, 0.65, 18.626], [5.543, 6.023, 23.766], [9.022, 9.399, 20.138], [3.785, 0.806, 21.801], [9.101, 1.954, 16.947], [5.548, 9.896, 22.285], [5.54, 3.215, 23.813], [6.393, 8.908, 17.569], [3.798, 8.782, 21.995], [5.4, 10.076, 20.192], [3.792, 2.066, 23.382], [0.498, 2.779, 17.147], [3.794, 3.529, 21.987], [5.771, 7.426, 20.01], [7.297, 7.314, 23.39], [0.3, 8.785, 21.993], [0.302, 6.062, 21.801], [7.29, 3.535, 21.993], [0.497, 5.659, 15.872], [0.3, 7.319, 23.384], [2.049, 9.903, 22.286], [3.802, 6.058, 21.804], [4.165, 3.861, 18.913], [4.75, 1.194, 14.981], [1.639, 1.534, 16.125], [7.293, 2.069, 23.384], [9.052, 8.465, 23.816], [3.739, 8.933, 15.538], [6.974, 5.821, 15.932], [2.853, 7.467, 14.003], [6.01, 6.403, 14.476], [1.723, 4.244, 16.494], [2.823, 4.399, 12.282], [10.446, 1.066, 13.101], [6.414, 8.072, 14.953], [2.914, 8.284, 16.93], [5.905, 2.152, 14.017], [6.366, 1.05, 12.734], [7.323, 3.858, 18.663], [8.414, 0.405, 17.152], [9.662, 4.232, 16.235], [2.873, 2.399, 18.415], [4.722, 3.587, 17.081], [7.105, 2.581, 15.134], [7.645, 3.863, 16.548], [1.524, 7.55, 19.85], [5.525, 9.913, 15.927], [0.254, 8.98, 15.872], [4.34, 6.103, 14.488], [9.501, 9.511, 17.503], [4.182, 0.394, 17.604]]}, "run_times": ["melt and quench of 2 cells with the learned potential PET-MAD, 64 runs (166 atoms): 2,093 to 8,731 s each on 4 vCPUs (AMD EPYC, Intel Xeon).", "r²SCAN relaxation, 128 runs (166 atoms): 123 to 1,197 s each on 16 vCPUs (AMD EPYC, Intel Xeon).", "HSE06 single point, 4 runs (166 atoms): 577 to 977 s each on 16 vCPUs (AMD EPYC, Intel Xeon)."]}